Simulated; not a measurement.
{"formula": "Cs2Mg(SO4)2·6H2O", "space_group": "P2_1/c", "property": "Bader charges", "method": {"name": "r²SCAN, with Bader's analysis of the density", "program": "our DFT code", "known_error": "In our tests on over 100 crystals, our DFT code's and VASP's mean charges of an element differed by 0.01 e in the median, and by about 0.3 e at most, in perchlorates, where our DFT code's match a calculation with all the electrons."}, "notes": ["Sites are numbered by element in the order of the structure's list, and are given only where an element's atoms differ by 0.05 e or more.", "A Bader charge is not an oxidation state: in a salt it's usually smaller, and in an alloy it also counts how the atoms share the space.", "Our own script averages the atoms' charges, and gives any maximum of the density on a bond between two like atoms of a non-metal or metalloid to those atoms.", "The remaining notes are on the crystal's structure and ground state.", "The gap in r²SCAN is typically 20 to 30% too narrow, by our tests."], "values": {"mean_charges_e": {"Cs": 0.91, "Mg": 1.78, "H": 0.64, "S": 4.06, "O": -1.39}, "charges_of_unlike_sites_e": {"O1": -1.32, "O2": -1.44, "O3": -1.32, "O4": -1.44, "O5": -1.31, "O6": -1.45, "O7": -1.44}, "mean_basin_volumes_Å3": {"Cs": 36.6, "Mg": 4.7, "H": 1.7, "S": 3.6, "O": 18.0}}, "structure": {"cell": {"a": 6.36, "b": 12.817, "c": 9.302, "beta": 106.96}, "sites": [["Cs", "4e", 0.3529, 0.1445, 0.6299], ["Mg", "2a", 0, 0, 0], ["H", "4e", 0.019, 0.6827, 0.6515], ["H", "4e", 0.0754, 0.5963, 0.7748], ["H", "4e", 0.0866, 0.1291, 0.2357], ["H", "4e", 0.3181, 0.0988, 0.2123], ["H", "4e", 0.3117, 0.639, 0.5216], ["H", "4e", 0.3362, 0.561, 0.4009], ["S", "4e", 0.2598, 0.6461, 0.1033], ["O", "4e", 0.0033, 0.1084, 0.8315], ["O", "4e", 0.06, 0.6829, 0.141], ["O", "4e", 0.1605, 0.1083, 0.1616], ["O", "4e", 0.1973, 0.5803, 0.9671], ["O", "4e", 0.2909, 0.5652, 0.4927], ["O", "4e", 0.3899, 0.7371, 0.0806], ["O", "4e", 0.3981, 0.583, 0.2305]], "relaxed_in": "r²SCAN", "starting_structure": "a measured one from the Crystallography Open Database"}, "ground_state": {"method": "r²SCAN", "program": "our DFT code", "energy_above_hull_meV_per_atom": 0, "magnetic_order": "none"}, "run_times": {"this_property": ["Our DFT code, r²SCAN single point with Bader charges (62 atoms, 63 k-points): 34 s on 16 vCPUs (AMD EPYC)."]}}